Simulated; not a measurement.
{"material": "amorphous Al₆₂Y₃₈ oxide", "nominal_atomic_percent": {"Al": 24.8, "O": 60.0, "Y": 15.2}, "how_its_cells_were_made": "The learned potential PET-MAD-S 1.6 cooled 6 melts of about 100 atoms (starting temperature 3200 to 4100 K) at 70 to 91 K/ps, with its pressure corrected to DFT's, to 45% of their starting temperature, and then to 300 K in a few ps. VASP, in r²SCAN+rVV10 without spin, then relaxed each glass's atoms and volume at 0 K. Springs kept the hot anions from pairing. So fast a quench leaves more disorder than a real glass has, and the composition may really crystallise or unmix.", "cell": "Number 2 of 6. One cell's values scatter about the glass's.", "atoms_in_the_cell": {"Al": 25, "O": 60, "Y": 15}, "structure": {"method": "A learned potential's quench, last relaxed in r²SCAN+rVV10 by our DFT code.", "cubic_cell_side_angstrom": 10.663, "positions_angstrom": {"Al": [[2.24, 6.88, 7.16], [0.32, 3.06, 10.43], [2.39, 10.05, 3.21], [8.76, 4.69, 0.53], [7.45, 7.48, 6.7], [4.32, 7.22, 10.53], [3.11, 2.46, 0.75], [5.04, 0.9, 2.51], [7.1, 1.7, 4.53], [5.01, 3.93, 3.16], [6.02, 8.82, 2.2], [3.73, 9.72, 7.72], [0.5, 0.84, 1.46], [5.04, 7.11, 7.6], [8.05, 9.2, 4.21], [6.77, 9.91, 8.8], [7.36, 7.23, 9.54], [1.43, 7.2, 10.01], [9.0, 3.85, 5.55], [5.36, 2.19, 8.89], [5.16, 9.88, 4.83], [1.69, 7.59, 2.31], [4.09, 1.59, 6.08], [10.47, 3.78, 2.74], [2.52, 5.09, 1.51]], "O": [[7.69, 8.32, 2.63], [4.26, 4.5, 4.67], [10.06, 4.54, 10.06], [9.19, 4.87, 2.24], [10.36, 2.52, 1.42], [7.49, 8.86, 10.17], [6.02, 5.19, 2.44], [0.65, 7.85, 7.03], [3.83, 5.56, 0.11], [6.06, 6.47, 6.24], [6.83, 10.45, 4.7], [6.31, 8.55, 7.55], [10.58, 0.68, 6.79], [1.39, 3.87, 7.36], [4.33, 10.49, 6.26], [7.64, 3.33, 0.46], [7.43, 4.29, 4.81], [2.97, 8.03, 9.78], [5.7, 2.14, 5.67], [10.48, 1.96, 9.17], [3.74, 3.67, 1.96], [3.9, 0.98, 1.29], [8.35, 6.86, 8.09], [5.61, 6.78, 9.33], [2.09, 9.24, 1.62], [3.93, 2.17, 7.77], [8.42, 10.12, 8.0], [0.03, 8.25, 9.93], [5.86, 2.32, 3.13], [8.17, 7.7, 5.15], [9.74, 10.57, 1.05], [3.06, 6.44, 2.65], [1.59, 6.1, 8.66], [4.04, 0.04, 3.7], [1.4, 4.4, 2.81], [8.41, 1.42, 3.27], [2.13, 8.52, 4.06], [1.17, 0.65, 3.08], [4.9, 8.32, 1.02], [6.32, 10.55, 1.91], [3.61, 8.09, 7.03], [9.85, 5.53, 5.54], [2.19, 10.31, 8.38], [7.8, 6.13, 0.18], [4.86, 10.05, 9.04], [8.8, 3.87, 7.32], [8.41, 2.0, 5.71], [5.91, 3.86, 8.55], [4.39, 2.81, 10.22], [1.42, 6.45, 0.88], [1.71, 1.27, 0.25], [10.37, 3.24, 4.43], [2.48, 1.98, 5.55], [1.94, 3.76, 0.1], [3.9, 5.71, 7.39], [10.59, 7.58, 2.69], [9.71, 9.58, 4.48], [2.0, 6.21, 5.53], [6.76, 1.13, 9.08], [5.34, 8.4, 3.89]], "Y": [[8.67, 1.7, 7.88], [9.39, 8.44, 1.03], [10.17, 5.41, 7.86], [1.52, 1.7, 7.69], [3.11, 4.35, 8.83], [0.07, 7.55, 4.9], [3.88, 6.81, 4.52], [5.84, 4.56, 0.16], [10.2, 0.97, 4.66], [7.77, 5.97, 3.49], [10.5, 9.51, 8.11], [1.84, 4.05, 5.05], [5.85, 4.27, 6.4], [8.0, 1.3, 1.24], [3.17, 10.11, 10.56]]}}, "density": {"method": "The volume that VASP's r²SCAN+rVV10 gave after the learned potential's quench.", "known_error": "It was 4% from the measured density (root mean square) in 45 oxide glasses and dense films.", "g_per_cm3": 4.07}, "thermal_conductivity": {"method": "Calculated by the harmonic theory of Allen and Feldman, in r²SCAN+rVV10 without spin, by our plane-wave PAW DFT code. That relaxed the cell's atoms again at its volume, to 0.003 eV/Å, and found its force constants by perturbation theory, at 500 eV and Γ. They were interpolated to 4×4×4 wavevectors, with the long-ranged forces of the Born charges. A mode's diffusivity sums its couplings to the others by the heat flux, and we gave that sum's delta function a Gaussian's standard deviation of 1.3 meV, which is four spacings of the lower half of the modes. The modes have Bose–Einstein statistics, and the structure is frozen at every temperature. Anharmonicity, the long free paths of sound waves, any electrons' heat and a film's interfaces are left out.", "known_error": "It usually reads low, and it failed its check on films. For about 55 bulk oxide glasses at room temperature, it gave a median 0.8 of the measured value, and 0.65 to 1.1 for eight in ten. About a quarter of those were measured as diffusivities, which we multiplied by our own heat capacities. For 19 oxide and nitride films the median was 0.8 too, but that range was 0.5 to 1.6, and it predicted the changes between one laboratory's films no better than assuming none. In–Zn and In–Ga–Zn oxides read 0.45 to 0.75, and no oxide of Hf or Zr could be checked. Other temperatures are nearly unchecked, and the cold values can be much lower still, as Si₃N₄'s was at 100 K.", "cautions": ["Some of these results are doubtful; see the notes after them."], "at_300_k_w_per_m_k": 1.03, "along_x_y_and_z_at_300_k_w_per_m_k": [1.02, 1.06, 1.0], "by_temperature_w_per_m_k": {"100 K": 0.474, "150 K": 0.682, "200 K": 0.835, "250 K": 0.947, "300 K": 1.03, "400 K": 1.13, "500 K": 1.19, "600 K": 1.23}, "notes_on_the_results": {"cautions": ["In this cell, some interpolated modes away from Γ are imaginary, and are left out."]}}, "dielectric_response": {"method": "Perturbation theory in r²SCAN+rVV10 by our DFT code, on a shifted 2×2×2 mesh, with the ions' part from the harmonic modes at Γ. One soft mode can dominate that part in a cell.", "known_error": "These weren't themselves checked against measurements. In 356 oxide cells both constants were a median 2% above those of a method in VASP, whose static constant erred by about 25% against measured oxides. That one was 1.6 to 1.8 times too high for five of nine films with much La or Zr, and only 0.4 to 0.6 of the four highest measured constants, those of Nb₂O₅, SrTa₂O₆, LaLuO₃ and a bismuth borate.", "electronic_dielectric_constant": 3.28, "static_dielectric_constant": 15.3, "mean_born_charges_e": {"Al": 2.75, "O": -2.06, "Y": 3.66}}, "run_times": ["r²SCAN+rVV10 relaxation, perturbation theory with a field and Allen–Feldman sums in our DFT code (100 atoms): 476 s on 16 vCPUs (AMD EPYC)."]}